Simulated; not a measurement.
{"property": "adsorption energy", "adsorbate": "Ta(NMe2)5", "adsorbate_name": "pentakis(dimethylamido)tantalum", "adsorbate_formula": "C10H30N5Ta", "surface": "α-quartz SiO₂(0001) with 9.7 geminal silanols per nm²", "series": ["Adsorption of compounds of Ta on α-quartz SiO₂(0001) with 9.7 geminal silanols per nm², changing the ligands", "Adsorption of Ta(NMe2)5 on hydroxylated SiO₂, changing its form and face"], "definition": "The energy of the slab with one adsorbate, less those of the relaxed clean slab and the free adsorbate, so that a negative one means binding. It has no zero-point, thermal or spin–orbit term.", "method": "Plane-wave PAW DFT, with a dipole correction and Gaussian smearing of 0.01 eV, extrapolated to none. r²SCAN+rVV10 relaxed the slabs at a cutoff of 570 eV with the Γ point. rev-vdW-DF2, RPBE-D3, HSE06-D3 and ωB97M-V are self-consistent single points on those structures, at 510 eV (570 for ωB97M-V). D3 is the dftd3 library's, with zero damping for RPBE and Becke–Johnson damping for HSE06. The free adsorbate is in a box, at Γ, relaxed from a conformer that the learned potential OrbMol chose. The DFT code's cutoffs are the middle of a smooth edge, and its single points have its search for lower electronic states. The slab's runs have no spin, and that with the adsorbate was tested for a magnetic state.", "slab": "The slab was cut from the bulk crystal, with five planes of Si. Its lowest layers are held at the bulk's places, and their cut bonds are capped with OH. Its top was annealed with the learned potential PET-MAD-S 1.6, and r²SCAN+rVV10 then chose among several forms. Its cell has 35 Si, 84 O and 28 H, and one adsorbate on one side, which is 0.70 per nm².", "search": "The learned potential PET-MAD with D3 and another learned potential proposed poses from 240 starts and 48 further moves. DFT took a few steps in 10 trials, and went on to relax 4. The search was for the whole molecule, and didn't look for its reactions, whose products may lie much lower. Starts were put in contact, so a barrier may lie between the gas and a structure here.", "known_errors": "Against 14 measured energies of small molecules on hydroxylated silica, r²SCAN+rVV10 failed our check. It missed them by 0.51 eV on average (95% of their mean), mostly binding too strongly, and changes between like cases by 0.30 eV (326%). The other methods' errors in the energies were 83% in rev-vdW-DF2, 78% in RPBE-D3, 101% in HSE06-D3 and 93% in ωB97M-V. All but one of those cases set a powder against the best site of a small patch of glass, which has deep hollows and strained Si. They leave out additions across a Si–O bond, by a rule made after the first results. On quartz, the one crystal, r²SCAN+rVV10's error was 5%. None of those adsorbates had Ta. In 76 adsorptions of molecules on silicon and, less often, its oxide and nitride, mostly weak ones, the mean differences from our values corrected to CCSD(T) were 8% (0.05 eV) for r²SCAN+rVV10, 10% for rev-vdW-DF2, 12% for ωB97M-V, 15% for RPBE-D3 and 17% for HSE06-D3. In 70 random cases, two searches that were at least as thorough as this one differed by over 0.05 eV in five (by up to 1.2 eV, or about 50%), and in a sixth only one of them found a minimum with the molecule whole. So a lower structure is missed in a few per cent or more. In 25 cases, 1.3 to 2 times the area moved the energy by 0.02 eV on average (1%), and 0.19 at most. In 27 cases on nine crystalline faces, a slab half as thick again moved it by 0.01 eV on average (1%) and 0.08 at most, but on rutile TiO₂(110) the thickness moved it by up to 0.3 eV (12%).", "adsorption_energy_eV": {"r²SCAN+rVV10": -0.78, "rev-vdW-DF2": -0.6, "RPBE-D3": -0.66, "HSE06-D3": -0.76, "ωB97M-V": -0.84}, "agreement": "The 5 functionals agree on the sign. They span 0.24 eV, or 31% of r²SCAN+rVV10's value.", "log10_of_the_desorption_rate_per_s": {"about": "Only an estimate, which takes the binding energy for the barrier. Its prefactor of 1e16 per second is assumed, and could be off by two or three powers of ten. Each 0.1 eV of error in the energy is about another, and r²SCAN+rVV10 mostly binds too strongly, so the true rate is probably higher, and may lie outside the range. A reaction may come first.", "150 °C": {"r²SCAN+rVV10": 7, "range_over_the_functionals": [6, 9]}, "300 °C": {"r²SCAN+rVV10": 9, "range_over_the_functionals": [9, 11]}}, "in_r²SCAN+rVV10": {"geometry": {"about": "A bond here is a distance within 0.4 Å of the sum of two covalent radii, or 0.3 Å with H.", "binding": "No atom of it is within bonding distance of the surface, and it has no ordinary hydrogen bond.", "pair_that_comes_nearest_to_a_bond_ang": {"adsorbate H to surface H": 2.28}, "height_of_its_lowest_C_over_the_outermost_O_ang": 2.14, "largest_move_in_the_slab_but_for_H_ang": {"O": 0.04}, "shortest_distance_to_its_periodic_images_ang": 5.17}, "parts_of_the_energy_eV": {"straining_the_slab": 0.0, "straining_the_adsorbate": 0.02, "between_its_periodic_images_without_the_slab": -0.01, "joining_the_two_in_those_shapes": -0.79}, "rVV10's_term_within_the_whole_eV": -0.6, "bader_charges_e": {"net_on_the_adsorbate's_atoms": 0.03}, "dipole_of_the_free_adsorbate_debye": 0.68, "shift_of_the_vacuum_level_on_adsorption_eV": -0.24, "other_relaxed_structures": [{"binding": "No atom of it is within bonding distance of the surface. It accepts 1 hydrogen bond.", "energy_from_the_same_zero_eV": -0.72}], "structure": {"about": "In Å, from the slab's nearest atom, with z along the outward normal.", "cell_ang": [[12.878, 0.0, 0.0], [-6.439, 11.153, 0.0], [0.0, 0.0, 33.0]], "adsorbate": ["Ta -2.08 -3.90 3.88", "C -3.08 -6.80 3.86", "N -3.16 -5.49 3.24", "C -4.07 -5.52 2.12", "H -2.80 -7.59 3.14", "H -2.34 -6.81 4.66", "H -4.05 -7.08 4.29", "H -4.26 -4.51 1.76", "H -5.03 -5.97 2.40", "H -3.68 -6.12 1.29", "C 0.82 -4.67 4.25", "N -0.43 -5.10 3.64", "C -0.19 -6.25 2.80", "H 1.25 -5.47 4.87", "H 0.67 -3.79 4.88", "H 1.57 -4.41 3.48", "H -1.08 -6.53 2.25", "H 0.15 -7.12 3.39", "H 0.61 -6.04 2.07", "C -3.96 -1.63 2.61", "N -3.72 -2.73 3.52", "C -4.98 -3.13 4.14", "H -3.05 -1.37 2.09", "H -4.34 -0.74 3.14", "H -4.73 -1.90 1.87", "H -5.42 -2.29 4.70", "H -4.83 -3.96 4.83", "H -5.72 -3.43 3.39", "C -1.49 -4.80 6.74", "N -2.09 -3.81 5.86", "C -2.68 -2.73 6.63", "H -1.01 -5.59 6.17", "H -2.26 -5.25 7.39", "H -0.74 -4.34 7.40", "H -1.93 -2.21 7.23", "H -3.16 -2.00 5.98", "H -3.44 -3.12 7.33", "C -1.02 -1.02 3.60", "N -0.97 -2.38 3.11", "C -0.05 -2.49 2.00", "H -1.77 -0.92 4.39", "H -0.05 -0.72 4.01", "H -1.27 -0.30 2.81", "H -0.41 -1.94 1.12", "H 0.93 -2.07 2.25", "H 0.08 -3.54 1.72"], "nearest_atoms_of_the_slab": ["H 0.00 0.00 0.00", "H -3.69 -3.21 -0.03", "H -2.42 -1.26 -0.14", "H 0.90 -4.80 -0.04", "H -1.50 -6.04 -0.11", "H -2.79 -8.01 -0.03", "H -6.10 -4.45 -0.13", "O -2.01 -0.39 -0.31", "O -5.69 -3.58 -0.31", "O -2.73 -3.02 -0.03", "O 1.85 -4.61 -0.02", "O -1.84 -7.81 -0.01", "H 2.17 -2.84 -0.11", "O 0.95 0.21 -0.03", "O -6.44 -6.20 -0.03", "O -0.56 -3.03 -1.52", "O -4.25 -6.19 -1.51", "O -1.08 -5.18 -0.32", "O -4.76 -8.34 -0.30", "O 2.59 -1.97 -0.29", "Si -5.50 -7.10 -1.02", "Si -1.81 -3.92 -1.03", "O -7.34 -1.42 0.00", "Si 1.86 -0.72 -1.02", "Si -6.42 -2.32 -1.02", "H -7.39 -6.40 -0.04", "O -5.17 -1.42 -1.50", "H 3.11 -7.62 -0.12"]}}, "orbital_levels_from_the_vacuum_eV": {"about": "A thin slab's edges differ from a thick crystal's, and may be those of either face. An empty level within 1.2 eV of the vacuum is left out.", "r²SCAN+rVV10": {"clean_slab_over_the_whole_zone": {"highest_filled": -8.37, "lowest_empty": -1.91}, "free_adsorbate": {"highest_filled": -4.47}, "with_the_adsorbate_on_the_mesh": {"highest_filled": -4.41, "lowest_empty": -1.67, "shares_of_those_on_the_adsorbate": [0.99, 0.04]}}, "HSE06": {"clean_slab_over_the_whole_zone": {"highest_filled": -9.29, "lowest_empty": -1.64}, "free_adsorbate": {"highest_filled": -5.08}, "with_the_adsorbate_on_the_mesh": {"highest_filled": -5.0, "lowest_empty": -1.42, "shares_of_those_on_the_adsorbate": [1.0, 0.04]}}}, "runs_below": "They are those on the slab with its adsorbate, and any that ran out of memory. The references' had like inputs, and are left out with their warnings. The first steps were stopped after six on purpose, which the DFT code can call a failure.", "run_times": ["run in the DFT code that needed more memory, 3 runs: 96 to 200 s each on 8 vCPUs (AMD EPYC).", "relaxations with a learned potential, and not DFT (193 atoms): 89 s on one shared H100.", "search for poses with the learned potential PET-MAD-S 1.6.0 and D3 (193 atoms): 2,822 s on 16 vCPUs (AMD EPYC).", "r²SCAN+rVV10 first steps from several poses in the DFT code, 3 runs (193 atoms): 407 to 676 s each on 8 vCPUs (AMD EPYC).", "r²SCAN+rVV10 relaxation, 4 runs (193 atoms): 189 to 243 s each on 8 vCPUs (AMD EPYC).", "r²SCAN+rVV10 single point, 2 runs (193 atoms): 170 to 195 s each on 16 vCPUs (AMD EPYC).", "rev-vdW-DF2 and RPBE single points (193 atoms): 72 s on 8 vCPUs (AMD EPYC).", "HSE06 single point (193 atoms): 15 s on one H200.", "ωB97M-V single point (193 atoms): 30 s on one H200."]}